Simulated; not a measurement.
{"formula": "Mg2NiIrO6", "space_group": "P2_1/c", "property": "magnetic moments under pressure", "method": {"name": "r²SCAN+U (U = 2.4 eV on Ni), from cells of slightly less and more volume with the shape and atoms relaxed, at 0 K", "program": "dft", "known_error": "In our tests of r²SCAN on three strongly magnetic metals, the net moment's fall with pressure was within 12% of the measured one in two of them, but three times too small in YFe₂, and in 29 crystals whose d ln m/d ln V was 1 or more, another meta-GGA found no magnetic order in half, and typically differed by a factor of two in the rest."}, "notes": ["The values leave out spin–orbit coupling.", "The remaining notes are on the crystal's structure and ground state.", "The magnetic orders were compared without spin–orbit coupling, which is strong on Ir, and can change which is lowest.", "r²SCAN+U can choose the wrong magnetic order, or give one to a crystal that really has none."], "caution": "The crystal's structure or ground state is in some doubt; see the notes after the results.", "values": {"log_moment_slope_with_log_volume": 0.53, "hydrostatic_bulk_modulus_GPa": 160}, "structure": {"cell": {"a": 5.039, "b": 5.267, "c": 8.996, "beta": 123.69}, "sites": [["Mg", "4e", 0.2264, 0.063, 0.7405], ["Ni", "2a", 0, 0, 0], ["Ir", "2d", 0.5, 0, 0.5], ["O", "4e", 0.1236, 0.1808, 0.438], ["O", "4e", 0.2424, 0.6958, 0.4171], ["O", "4e", 0.3976, 0.0736, 0.2602]], "relaxed_in": "r²SCAN+U (U = 2.4 eV on Ni)", "starting_structure": "a calculated one from the Materials Project"}, "ground_state": {"method": "r²SCAN+U", "program": "dft", "energy_above_hull_meV_per_atom": 61, "magnetic_order": "ferrimagnetic", "kind_of_order_is_decided_in_this_method": false}, "notes_on_the_results": {"notes": ["With 2% less and more volume (steps of 0.02 in ln V), and the shape and atoms relaxed, in the same magnetic order, the pressure changes by +3.35 and −3.04 GPa, which is a bulk modulus of 160 GPa. Each 1% of volume changes a by 0.38%, b by 0.20% and c by 0.42%, and the angles too.", "The integral of the spin density's size, which is 0.43 μB per atom, changes by −1.10% when squeezed and by +1.01% when stretched, so d ln m/d ln V is 0.53. The net moment changes by −0.001 and +0.001 μB per formula unit.", "The remaining notes are on the crystal's structure and ground state.", "The magnetic order is undecided, since the lowest states are too close to rank with confidence.", "The gap depends on the order: in r²SCAN+U and on the same k-points, another state, with opposed spins and no net moment, has a gap of 0.37 eV.", "The crystal comes out as a metal with its U, which suits insulators: a U favours moments, and an order of charges or orbitals that would open a gap can be missed."]}, "run_times": {"this_property": ["r²SCAN+U relaxation in a fixed cell, 9 runs (20 atoms, 480 k-points, spin-polarised): from 50 s (2 steps) to 2.0 min (5 steps) on 16 vCPUs (Intel Xeon), summing to 14 min."]}}